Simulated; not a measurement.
{"formula": "LaNbGa", "space_group": "P4/nmm", "property": "relaxed structure and formation energy", "method": {"name": "r²SCAN", "program": "dft", "known_error": "On alloys and other crystals with few anions or none in our tests, it missed measured formation enthalpies by 0.05 eV per atom and volumes by 1.5% on average. Its competing phases and elements may have used any of our builds. Put on one zero, their energies agreed within 0.13 meV per atom in nine of ten, but about one magnetic run in fifty ended in another state."}, "notes": ["A learned potential took the relaxation's first steps, and DFT finished it. No distortion of lower symmetry was looked for, except any that an order of spins or orbitals brings, so the crystal may be unstable against one.", "The hull is built from a list of measured and predicted phases of these elements, in the same method. Most of those were relaxed by a learned potential and then loosely by DFT, which in a few left the potential's cell as it was.", "In our tests the cohesive energies of 22 transition metals missed by 0.4 eV per atom on average, and a compound carries its elements' errors in proportion.", "The states at the Fermi level are averaged over about 0.1 eV.", "Our list of phases has no other structure of this formula, so none was compared."], "structure": {"origin_choice": 2, "cell": {"a": 4.102, "c": 8.834}, "sites": [["La", "2c", 0.25, 0.25, 0.3325], ["Nb", "2a", 0.75, 0.25, 0], ["Ga", "2c", 0.25, 0.25, 0.7848]], "relaxed_in": "r²SCAN", "before_relaxation": {"source": "a calculated one from the Alexandria database", "space_group": "P4/nmm", "origin_choice": 2, "cell": {"a": 4.112, "c": 8.697}, "sites": [["La", "2c", 0.25, 0.25, 0.3395], ["Nb", "2a", 0.75, 0.25, 0], ["Ga", "2c", 0.25, 0.25, 0.7791]]}}, "values": {"formation_energy_eV_per_atom": -0.352, "energy_above_hull_meV_per_atom": 109, "cohesive_energy_eV_per_atom": 4.75, "band_gap_eV": 0.0, "states_at_fermi_level_per_eV_per_atom": 0.56, "unenhanced_sommerfeld_coefficient_mJ_per_K2_per_mol_of_atoms": 1.32, "density_g_per_cm3": 6.74, "volume_Å3_per_atom": 24.77, "magnetic_order": "none", "dimensions_of_bonding": 3, "is_polar": false, "nearest_neighbours_Å": {"Nb–Ga": 2.8, "La–Ga": 3.08}, "neighbours": {"La": "5 Ga (4 at 3.08 and 1 at 3.99 Å) and 4 Nb at 3.58 Å", "Nb": "4 Ga at 2.80 Å, 4 Nb at 2.90 Å and 4 La at 3.58 Å", "Ga": "4 Nb at 2.80 Å and 5 La (4 at 3.08 and 1 at 3.99 Å)"}, "lowest_mixture_of_other_formulas": [{"formula": "LaGa", "space_group": "Cmcm", "share_of_atoms": 0.667, "formation_energy_eV_per_atom": -0.69, "structure_is_from": "the Materials Project"}, {"formula": "Nb", "share_of_atoms": 0.333}], "energy_above_that_mixture_meV_per_atom": 109}, "notes_on_the_results": {"notes": ["The formation energy is relative to double hcp La, bcc Nb and α-Ga.", "No lower state came from starting with parallel or opposed spins."]}, "run_times": {"relaxation_and_ground_state": ["The learned potential PET-MAD, first guess at the structure, which DFT may not use (6 atoms): 15 s on 4 vCPUs (AMD EPYC).", "r²SCAN single point, 10 runs: from 11 s (6 atoms, 64 k-points, spin-polarised) to 35 s (12 atoms, 128 k-points, spin-polarised, light settings) on 4 vCPUs (Intel Xeon), summing to 2.9 min.", "r²SCAN single point (12 atoms, 108 k-points, spin-polarised, light settings): 7 s on 16 vCPUs (AMD EPYC).", "r²SCAN relaxation (6 atoms, 294 k-points, 5 steps): 14 s on 4 vCPUs (Intel Xeon).", "r²SCAN single point with band energies (6 atoms, 294 k-points, bands at 148 k-points): 22 s on 4 vCPUs (Intel Xeon).", "Together these used 17 vCPU-minutes."]}}